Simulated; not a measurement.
{"formula": "CoSbO2I", "space_group": "P2_1/m", "property": "band gap", "method": {"name": "HSE06, without phonons or spin–orbit coupling, but for the values that name the coupling", "program": "dft", "known_error": "In our tests on 44 magnetic insulators of 3d metals, HSE06 missed the measured gap, mostly an edge of absorption, by 0.7 eV on average, and was usually too wide."}, "notes": ["Whether the gap is direct is judged in the zone of the magnetic cell, which is twice as large as the crystal's primitive cell and folds its bands.", "Excitations within a partly filled d shell can absorb light far below this gap.", "That is with the moments along c, and is only an estimate, since a magnet's band edges may be other states in the two methods.", "The remaining notes are on the crystal's structure and ground state.", "r²SCAN+U+rVV10 can choose the wrong magnetic order, or give one to a crystal that really has none."], "values": {"band_gap_eV": 2.74, "gap_type": "direct", "least_direct_gap_eV": 2.74, "band_gap_with_spin_orbit_eV": 2.53, "sizes_of_the_largest_moments_within_atomic_spheres_μB": {"Co": 2.55}}, "structure": {"cell": {"a": 7.016, "b": 3.984, "c": 7.241, "beta": 91.08}, "sites": [["Co", "2e", 0.0834, 0.25, 0.1274], ["Sb", "2e", 0.1687, 0.25, 0.6163], ["O", "2e", 0.0162, 0.25, 0.8549], ["O", "2e", 0.9599, 0.25, 0.4003], ["I", "2e", 0.4412, 0.25, 0.2326]], "relaxed_in": "r²SCAN+U+rVV10 (U = 2.3 eV on Co)", "starting_structure": "a guess, made by putting other elements into a known structure and scaling its cell"}, "ground_state": {"method": "r²SCAN+U+rVV10", "program": "dft", "energy_above_hull_meV_per_atom": 74, "band_gap_eV": 2.01, "band_gap_with_spin_orbit_eV": 1.8, "magnetic_order": "antiferromagnetic"}, "notes_on_the_results": {"notes": ["The gap with spin–orbit coupling is HSE06's, less the 0.21 eV that the coupling takes from the gap in r²SCAN+U+rVV10 on this structure."]}, "run_times": {"this_property": ["HSE06 single point with band energies (20 atoms, 3×3×3 k-mesh, bands at 10 k-points, spin-polarised): 7.7 min on 16 vCPUs (Intel Xeon)."]}}